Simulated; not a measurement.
{"formula": "Cs3LaBr6", "space_group": "C2/c", "property": "Bader charges", "method": {"name": "r²SCAN+rVV10, with Bader's analysis of the density", "program": "our DFT code", "known_error": "In our tests on over 100 crystals, our DFT code's and VASP's mean charges of an element differed by 0.01 e in the median, and by about 0.3 e at most, in perchlorates, where our DFT code's match a calculation with all the electrons."}, "notes": ["A Bader charge is not an oxidation state: in a salt it's usually smaller, and in an alloy it also counts how the atoms share the space.", "Our own script averages the atoms' charges, and gives any maximum of the density on a bond between two like atoms of a non-metal or metalloid to those atoms.", "The remaining notes are on the crystal's structure and ground state.", "The gap of a halide in r²SCAN+rVV10 is typically 25 to 35% too narrow, by our tests."], "caution": "The crystal's structure or ground state is in some doubt; see the notes after the results.", "values": {"mean_charges_e": {"Cs": 0.85, "La": 2.0, "Br": -0.76}, "mean_basin_volumes_Å3": {"Cs": 39.6, "La": 21.6, "Br": 43.4}}, "structure": {"cell": {"a": 28.416, "b": 8.59, "c": 13.624, "beta": 98.93}, "sites": [["Cs", "8f", 0.049, 0.2054, 0.9221], ["Cs", "8f", 0.1565, 0.1835, 0.6449], ["Cs", "8f", 0.159, 0.3238, 0.2961], ["La", "4c", 0.25, 0.25, 0], ["La", "4e", 0, 0.2985, 0.25], ["Br", "8f", 0.058, 0.2597, 0.4433], ["Br", "8f", 0.0606, 0.0561, 0.1798], ["Br", "8f", 0.0599, 0.444, 0.6991], ["Br", "8f", 0.1725, 0.038, 0.9171], ["Br", "8f", 0.17, 0.4511, 0.0308], ["Br", "8f", 0.2495, 0.1085, 0.197]], "relaxed_in": "r²SCAN+rVV10", "starting_structure": "a calculated one from the Materials Project"}, "ground_state": {"method": "r²SCAN+rVV10", "program": "our DFT code", "energy_above_hull_meV_per_atom": 16, "magnetic_order": "none"}, "notes_on_the_results": {"notes": ["The basins leave out 2% of the cell, where the density is under 0.001 electrons per bohr³.", "The remaining notes are on the crystal's structure and ground state.", "Another structure of this formula, one built by analogy with a form of Cs₃LaI₆, in space group P4_2/m, lies 5 meV per atom below the crystal."]}, "run_times": {"this_property": ["Our DFT code, r²SCAN+rVV10 single point with Bader charges (40 atoms, 24 k-points): 46 s on 16 vCPUs (AMD EPYC)."]}}